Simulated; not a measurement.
{"formula": "Ta2Cr4Al3C3", "space_group": "C2/c", "property": "magnetic ground state among collinear orders", "method": {"name": "r²SCAN", "program": "dft", "known_error": "On metals of V to Ni other than oxides and halides in our tests, it told rightly whether a magnet has a net moment or is an antiferromagnet in 82 of 96, made strong magnets' net moments 14% too large on average, and gave moments to 13 of 22 that have no magnetic order. Its competing phases and elements may have used any of our builds. Put on one zero, their energies agreed within 0.13 meV per atom in nine of ten, but about one magnetic run in fifty ended in another state."}, "notes": ["The moments are spins alone, and a site's is that within a sphere whose radius is about 0.4 of its atom's shortest bond.", "A label such as Cr1 counts that element's sites, in the structure's order.", "The values with spin–orbit coupling rest on a further run, with no atom moved and the spins started along c. All the others leave it out.", "r²SCAN puts the magnetic metals Cr, Fe and Co too low in energy beside many of their compounds, so one that has been made can seem unstable, most of all where that element is among its competing phases.", "Plain r²SCAN's moments in the antiferromagnetic metals that we tested were about right where the measured ones are large, but 1 to 2 μB too high where those are about 2 μB or less. Plain r²SCAN also gives moments, small or large, to many metals that have no magnetic order."], "caution": "Some of these results are doubtful; see the notes after them.", "structure": {"cell": {"a": 8.835, "b": 5.107, "c": 13.025, "beta": 103.2}, "sites": [["Ta", "8f", 0.046, 0.0832, 0.8893], ["Cr", "8f", 0.1088, 0.414, 0.0782], ["Cr", "8f", 0.2254, 0.417, 0.4218], ["Al", "4e", 0, 0.4455, 0.25], ["Al", "8f", 0.2349, 0.1507, 0.2498], ["C", "4c", 0.25, 0.25, 0], ["C", "8f", 0.0826, 0.2476, 0.5]], "relaxed_in": "r²SCAN", "starting_structure": "a calculated one from the Open Quantum Materials Database"}, "values": {"magnetic_order": "antiferromagnetic", "kind_of_order_is_decided_in_this_method": true, "net_moment_μB_per_formula_unit": 0.0, "site_moments_μB": {"Ta": [0.04, -0.04], "Cr1": [1.15, -1.15], "Cr2": [1.15, -1.15]}, "with_spin_orbit": {"sizes_of_spin_moments_μB": {"Cr": 1.14}}, "without_it_on_the_same_k_points": {"sizes_of_spin_moments_μB": {"Cr": 1.15}}, "list_of_orders": [{"order": "the ground state's order (spins opposed in all of the Cr2–Cr2 pairs at 2.58 Å, all of the Cr1–Cr1 pairs at 2.58 Å, all of the Cr1–Cr2 pairs at 2.60 Å and all at 4.32 Å)", "energy_meV_per_magnetic_atom": -32}, {"order": "spins opposed in all of the Cr2–Cr2 pairs at 2.58 Å, all of the Cr1–Cr1 pairs at 2.58 Å, all of the Cr1–Cr2 pairs at 2.60 Å and none at 4.32 Å", "energy_meV_per_magnetic_atom": -22}, {"order": "spins opposed in all of the Cr2–Cr2 pairs at 2.58 Å, all of the Cr1–Cr1 pairs at 2.58 Å, half of the Cr1–Cr2 pairs at 2.60 Å and half at 4.32 Å (0.3 to 1.0 μB on Cr)", "energy_meV_per_magnetic_atom": -1.6}, {"order": "parallel spins (0.6 μB on Cr)", "energy_meV_per_magnetic_atom": 0}]}, "ground_state": {"method": "r²SCAN", "program": "dft", "energy_above_hull_meV_per_atom": 42}, "notes_on_the_results": {"notes": ["By their coarse meshes of k-points, the list's energies can be several meV off.", "Spins are opposed in all of the Cr1–Cr1 pairs at 2.61 Å and in all of the Cr2–Cr2 pairs at 2.62 Å. The spins form alternating (001) layers, 2.0 to 4.4 Å apart.", "This is the lowest state found from 59 collinear starts. The list's distances and energies, per Cr, are from rougher runs with fewer k-points, on the structure relaxed from parallel spins. With the two compared states relaxed and with the full k-points, this state lies 40 meV per Cr below parallel spins. The list leaves out further states, from +3.4 up."]}}